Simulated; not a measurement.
{"series": "Light impurities in Al, at vacancies", "what_changes": "the guest", "about": "These values are gathered from the members' own records, and the series may have further members that aren't given here. A pair of members is compared in the methods that have both. The methods disagree on it if two put it in opposite orders, each by more than any stated margin, and it's otherwise too close to tell if one is within that margin. Signs are counted likewise. A percentage is null where the mean size is within the margin. Agreement between methods doesn't show that they're right.", "quantities": [{"quantity": "the static solution energy from the guest's element, with the removed atom going to its own pure element, in eV", "methods_and_checks": [{"for": ["H"], "about": "Calculated in VASP, in an ideal crystal, at r²SCAN's structures, which began from learned potentials' searches. The other methods are single points. A check against measurements of hydrogen in metals met our marks for the heats of solution, solubilities and vacancies' binding or dissociation energies."}, {"for": ["He"], "about": "Calculated in VASP, in an ideal crystal, at r²SCAN's structures, which began from learned potentials' searches. The other methods are single points. A check against measurements of helium in metals had too few cases for a verdict."}, {"for": ["B", "N", "O"], "about": "Calculated in VASP, in an ideal crystal, at r²SCAN's structures, which began from learned potentials' searches. The other methods are single points. A check against measurements of B, C, N or O in metals missed our marks for the heats of solution."}, {"for": ["F", "P", "S", "Ar", "Br", "I"], "about": "Calculated in VASP, in an ideal crystal, at r²SCAN's structures, which began from learned potentials' searches. The other methods are single points. We found no sound measurement for this sort of guest and host, so these values are unchecked."}], "members": [{"member": "H", "note": "The guest's element is taken as H₂ gas. Its own record lists a doubt.", "r²SCAN": 1.17, "r²SCAN+rVV10": 1.18, "PBEsol": 1.01, "RPBE": 1.11}, {"member": "He", "note": "The guest's element is taken as He gas. Its own record lists a doubt.", "r²SCAN": 1.92, "r²SCAN+rVV10": 1.93, "PBEsol": 1.71, "RPBE": 1.72}, {"member": "B", "note": "The guest's element is taken as α-rhombohedral B. Its own record lists a doubt.", "r²SCAN": 2.12, "r²SCAN+rVV10": 2.17, "PBEsol": 2.15, "RPBE": 1.96}, {"member": "N", "note": "The guest's element is taken as N₂ gas. The guest is hardly bound, or repelled, at the places tried near that vacancy, and one further off may bind it more. Its own record lists a doubt.", "r²SCAN": -0.04, "r²SCAN+rVV10": -0.08, "PBEsol": -0.11, "RPBE": 0.26}, {"member": "O", "note": "The guest's element is taken as O₂ gas. Its own record lists a doubt.", "r²SCAN": -2.9, "r²SCAN+rVV10": -2.94, "PBEsol": -2.8, "RPBE": -2.48}, {"member": "F", "note": "The guest's element is taken as F₂ gas. Its own record lists a doubt.", "r²SCAN": -2.45, "r²SCAN+rVV10": -2.48, "PBEsol": -2.34, "RPBE": -2.12}, {"member": "P", "note": "The guest's element is taken as P₂ gas, which is not its standard state. Its own record lists a doubt.", "r²SCAN": -0.26, "r²SCAN+rVV10": -0.46, "PBEsol": -0.72, "RPBE": -0.05}, {"member": "S", "note": "The guest's element is taken as S₂ gas, which is not its standard state. Its own record lists a doubt.", "r²SCAN": 0.2, "r²SCAN+rVV10": 0.02, "PBEsol": -0.37, "RPBE": 0.26}, {"member": "Ar", "note": "The guest's element is taken as Ar gas. Its own record lists a doubt.", "r²SCAN": 5.42, "r²SCAN+rVV10": 5.27, "PBEsol": 4.65, "RPBE": 5.17}, {"member": "Br", "note": "The guest's element is taken as Br₂ gas, which is not its standard state. Its own record lists a doubt.", "r²SCAN": 2.23, "r²SCAN+rVV10": 2.02, "PBEsol": 1.46, "RPBE": 2.12}, {"member": "I", "note": "The guest's element is taken as I₂ gas, which is not its standard state. Its own record lists a doubt.", "r²SCAN": 3.28, "r²SCAN+rVV10": 3.02, "PBEsol": 2.34, "RPBE": 3.1}], "agreement": {"margin": 0.03, "all methods": {"on_each_member's_sign": {"agree": 9, "disagree": 2}, "on_each_pair's_order": {"agree": 52, "disagree": 3}}, "r²SCAN+rVV10 against r²SCAN": {"on_each_member's_sign": {"agree": 10, "disagree": 0, "too_close_to_tell": 1}, "on_each_pair's_order": {"agree": 54, "disagree": 1}, "mean_difference": -0.0945, "mean_absolute_difference_as_percent_of_the_mean_size": 5.4, "mean_absolute_difference_in_changes_between_members_as_percent_of_their_mean_size": 4.4}, "PBEsol against r²SCAN": {"on_each_member's_sign": {"agree": 10, "disagree": 1}, "on_each_pair's_order": {"agree": 52, "disagree": 3}, "mean_difference": -0.337, "mean_absolute_difference_as_percent_of_the_mean_size": 19.1, "mean_absolute_difference_in_changes_between_members_as_percent_of_their_mean_size": 15.9}, "RPBE against r²SCAN": {"on_each_member's_sign": {"agree": 10, "disagree": 1}, "on_each_pair's_order": {"agree": 54, "disagree": 0, "too_close_to_tell": 1}, "mean_difference": 0.0327, "mean_absolute_difference_as_percent_of_the_mean_size": 10.4, "mean_absolute_difference_in_changes_between_members_as_percent_of_their_mean_size": 10.0}}}, {"quantity": "the static binding energy of an interstitial guest to the vacancy, positive where they attract, in eV", "methods_and_checks": [{"for": ["H"], "about": "Calculated in VASP, in an ideal crystal, at r²SCAN's structures, which began from learned potentials' searches. The other methods are single points. A check against measurements of hydrogen in metals met our marks for the heats of solution, solubilities and vacancies' binding or dissociation energies."}, {"for": ["He"], "about": "Calculated in VASP, in an ideal crystal, at r²SCAN's structures, which began from learned potentials' searches. The other methods are single points. A check against measurements of helium in metals had too few cases for a verdict."}, {"for": ["B", "N", "O"], "about": "Calculated in VASP, in an ideal crystal, at r²SCAN's structures, which began from learned potentials' searches. The other methods are single points. A check against measurements of B, C, N or O in metals missed our marks for the heats of solution."}, {"for": ["F", "P", "S", "Ar", "Br", "I"], "about": "Calculated in VASP, in an ideal crystal, at r²SCAN's structures, which began from learned potentials' searches. The other methods are single points. We found no sound measurement for this sort of guest and host, so these values are unchecked."}], "members": [{"member": "H", "note": "Its own record lists a doubt.", "r²SCAN": 0.46, "r²SCAN+rVV10": 0.46, "PBEsol": 0.39, "RPBE": 0.4}, {"member": "He", "note": "Its own record lists a doubt.", "r²SCAN": 2.7, "r²SCAN+rVV10": 2.71, "PBEsol": 2.4, "RPBE": 2.48}, {"member": "B", "note": "Its own record lists a doubt.", "r²SCAN": 0.19, "r²SCAN+rVV10": 0.2, "PBEsol": 0.09, "RPBE": 0.09}, {"member": "N", "note": "The guest is hardly bound, or repelled, at the places tried near that vacancy, and one further off may bind it more. Its own record lists a doubt.", "r²SCAN": 0.0, "r²SCAN+rVV10": -0.01, "PBEsol": -0.04, "RPBE": -0.03}, {"member": "O", "note": "Its own record lists a doubt.", "r²SCAN": 0.13, "r²SCAN+rVV10": 0.13, "PBEsol": 0.06, "RPBE": 0.12}, {"member": "F", "note": "Its own record lists a doubt.", "r²SCAN": 1.09, "r²SCAN+rVV10": 1.09, "PBEsol": 0.95, "RPBE": 0.96}, {"member": "P", "note": "Its own record lists a doubt.", "r²SCAN": 2.73, "r²SCAN+rVV10": 2.81, "PBEsol": 2.5, "RPBE": 2.22}, {"member": "S", "note": "Its own record lists a doubt.", "r²SCAN": 2.07, "r²SCAN+rVV10": 2.14, "PBEsol": 1.91, "RPBE": 1.68}, {"member": "Ar", "note": "Its own record lists a doubt.", "r²SCAN": 3.76, "r²SCAN+rVV10": 3.85, "PBEsol": 3.36, "RPBE": 3.03}, {"member": "Br", "note": "Its own record lists a doubt.", "r²SCAN": 3.44, "r²SCAN+rVV10": 3.52, "PBEsol": 3.18, "RPBE": 2.95}, {"member": "I", "note": "Its own record lists a doubt.", "r²SCAN": 4.06, "r²SCAN+rVV10": 4.14, "PBEsol": 3.6, "RPBE": 3.31}], "agreement": {"margin": 0.03, "all methods": {"on_each_member's_sign": {"agree": 10, "disagree": 0, "too_close_to_tell": 1}, "on_each_pair's_order": {"agree": 53, "disagree": 1, "too_close_to_tell": 1}}, "r²SCAN+rVV10 against r²SCAN": {"on_each_member's_sign": {"agree": 10, "disagree": 0, "too_close_to_tell": 1}, "on_each_pair's_order": {"agree": 54, "disagree": 0, "too_close_to_tell": 1}, "mean_difference": 0.0373, "mean_absolute_difference_as_percent_of_the_mean_size": 2.1, "mean_absolute_difference_in_changes_between_members_as_percent_of_their_mean_size": 2.5}, "PBEsol against r²SCAN": {"on_each_member's_sign": {"agree": 10, "disagree": 0, "too_close_to_tell": 1}, "on_each_pair's_order": {"agree": 53, "disagree": 0, "too_close_to_tell": 2}, "mean_difference": -0.203, "mean_absolute_difference_as_percent_of_the_mean_size": 10.8, "mean_absolute_difference_in_changes_between_members_as_percent_of_their_mean_size": 8.9}, "RPBE against r²SCAN": {"on_each_member's_sign": {"agree": 10, "disagree": 0, "too_close_to_tell": 1}, "on_each_pair's_order": {"agree": 53, "disagree": 0, "too_close_to_tell": 2}, "mean_difference": -0.311, "mean_absolute_difference_as_percent_of_the_mean_size": 16.6, "mean_absolute_difference_in_changes_between_members_as_percent_of_their_mean_size": 17.5}}}]}